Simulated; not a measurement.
{"material": "amorphous SiO₂/largely crystalline HfO₂ with an oxide layer of 75% Ga and 25% Y", "family": "dipole layers between amorphous silica and largely crystalline hafnia", "design": {"dopant": "Ga", "codopant": "Y", "share": 25}, "added_cations_1e14_per_cm2": {"Ga": 5.44, "Y": 1.81}, "method": "Learned potentials made this structure. NEP89 quenched the two films, and PET-MAD relaxed them, and then, with every mass set to 25 u, melted the middle of the stack at 5000 K, held it at 3200 K for 4.5 ps, cooled it to 1400 K in 9 ps and then to 100 K, and relaxed it. r²SCAN at 500 eV (PAW, Γ point, dipole correction) then relaxed it for up to 12 steps, towards 0.12 eV/Å. Atoms tagged 0 stayed where the potentials put them, and those tagged 2 moved as one body. The undoped stacks' and crystalline oxides' values were calculated beforehand in the DFT code, with the same PAW files. A threshold shift is the vacuum step of a blank, which is the same stack with a layer of HfO₂, less this stack's.", "check_against_measurements": "This method missed its check: for six elements, differences between mean shifts were 0.32 V off, where 0.25 was allowed and predicting no change gives 0.44. That supports a large change's direction, and not its size. The other quantities are unchecked. No measured shift was compared for Ga. Measured with Y alone, in other stacks: −0.14 V for 0.1 nm of its oxide, and −0.22 V for 0.7 nm (Zheng et al., IEEE Transactions on Electron Devices, 2022).", "limits": "There is no silicon channel, gate metal or fixed charge, and the layer was put at the interface by hand. The potentials have no explicit long-range electrostatics. PET-MAD's energies favour large dipoles more than r²SCAN's do, so it probably exaggerates differences between layers. The slab's free faces can set its gap. The melt's height is fixed by an assumed volume for each oxide, which the added thickness mostly repeats.", "note": "This is one small glass. Its step scatters from glass to glass by 0.6 to 1.2 V, depending on the layer, so only the mean of many is a prediction. A state's shares are as the DFT code divides it among the atoms, and another division would give other shares.", "zero_of_the_shifts": "The blank only adds HfO₂ to HfO₂, which should shift nothing, yet its vacuum step lies 0.26 ± 0.05 V from that of the stack with no layer, for an unknown cause. So the zero of these shifts is unsure by about that much, and those from the blank were mostly more negative than the measured ones. This layer's mean shift is negative from the blank and positive from the stack with no layer, so the calculation doesn't show which way it moves a threshold.", "threshold_shift_of_all_cells_V": {"mean": -0.03, "standard_error": 0.063, "cells": 128, "mean_from_the_stack_with_no_layer": 0.234}, "r2SCAN": {"vacuum_step_hafnia_less_silica_eV": -1.743, "slab_gap_eV": 4.223, "highest_filled_state_shares": {"O": 0.94, "Si": 0.0, "Hf": 0.04, "Ga": 0.01, "Y": 0.01}, "lowest_empty_state_shares": {"O": 0.39, "Si": 0.0, "Hf": 0.61, "Ga": 0.0, "Y": 0.0}, "threshold_shift_V": 0.793, "largest_force_left_eV_per_angstrom": 0.071, "dopants": {"Ga": {"effective_coordination_number": 3.97, "oxygen_bond_angstrom": 1.861, "share_of_its_oxygens_on_Si": 0.35, "share_of_its_oxygens_on_Hf": 0.55}, "Y": {"effective_coordination_number": 4.92, "oxygen_bond_angstrom": 2.245, "share_of_its_oxygens_on_Si": 0.6, "share_of_its_oxygens_on_Hf": 0.4}}, "Si_O_Si_bridges": 43, "oxygens_on_one_Si": 10, "O_O_bonds": 0}, "structure_from_the_learned_potentials": {"cell_angstrom": [10.5, 10.5, 29.0], "elements": "O O O O Si O O Si O O O Si O O Si O O Si O O O O O O O O O O Si O Si O Si O O Si O Si O O O O Si O Si O O Si O O Si Si Si O O Si O O O O O Si Si O Si Si O Si Si Si O O O O O O O O O O Hf Hf Hf Hf Hf O Hf O O Hf Hf O O O O O O O O Hf O O O Hf Hf O Hf O O Hf Hf O Hf O O Hf O O O O O O Hf O O Hf Hf Hf O O Hf Hf Hf O Hf O O O O O O O O O Ga O Ga O O O Ga O Ga Y O O O Ga O Ga O O Y O", "tags": "01000010101100001000110010110110011101110110101010101000111111100011011021212121222121112212122222112212122111122221211112211211211122221111122111111111111111111111", "positions_angstrom": [[1.927, 1.31, 7.849], [6.939, 8.856, 13.055], [3.949, 4.829, 6.078], [0.362, 1.265, 5.728], [1.901, 1.433, 6.216], [4.692, 8.739, 5.593], [9.115, 5.056, 14.147], [2.369, 4.428, 6.207], [9.017, 10.131, 12.777], [0.579, 6.617, 7.651], [0.937, 9.526, 12.356], [5.268, 5.197, 11.963], [9.398, 4.539, 7.428], [5.057, 4.369, 8.278], [8.849, 8.543, 6.273], [2.846, 0.21, 5.701], [1.134, 10.488, 9.908], [0.757, 1.27, 8.965], [10.086, 7.746, 5.552], [2.122, 8.178, 6.072], [0.445, 0.286, 14.563], [9.864, 6.404, 11.957], [7.41, 8.107, 5.64], [7.438, 3.297, 8.654], [5.517, 2.439, 10.086], [5.612, 6.641, 6.887], [4.864, 7.994, 9.831], [2.449, 8.188, 10.764], [5.364, 5.053, 6.847], [8.62, 4.186, 11.321], [3.896, 2.397, 12.656], [6.166, 9.104, 7.712], [8.04, 3.655, 7.177], [4.223, 3.985, 12.408], [0.147, 5.064, 9.762], [8.958, 7.969, 9.471], [9.86, 1.13, 8.161], [10.475, 0.241, 12.996], [2.594, 1.97, 11.812], [1.128, 4.009, 12.402], [2.357, 2.89, 5.654], [8.036, 8.849, 10.501], [9.395, 5.45, 10.727], [6.804, 4.389, 6.366], [1.12, 2.654, 11.579], [1.598, 4.3, 7.663], [4.362, 9.05, 12.326], [5.981, 8.136, 6.404], [7.12, 0.538, 11.29], [1.528, 5.65, 5.453], [5.668, 1.032, 10.827], [9.491, 1.085, 6.573], [6.062, 3.771, 9.398], [8.904, 10.156, 6.122], [3.611, 9.394, 7.899], [0.962, 7.053, 6.134], [6.414, 5.37, 13.067], [10.459, 8.258, 10.019], [8.524, 6.43, 9.738], [0.786, 2.528, 9.982], [6.009, 4.888, 10.559], [7.76, 9.683, 11.869], [4.0, 7.942, 11.222], [8.875, 8.168, 7.847], [4.966, 9.235, 8.79], [0.256, 5.11, 8.166], [4.25, 6.458, 11.845], [9.988, 6.258, 13.559], [3.306, 9.262, 6.3], [1.131, 9.102, 10.725], [5.056, 0.02, 9.748], [8.444, 2.309, 6.353], [2.531, 6.524, 23.485], [2.557, 0.575, 19.472], [2.527, 1.275, 23.488], [3.964, 3.151, 18.18], [6.029, 8.964, 23.544], [9.555, 0.023, 19.802], [4.276, 1.314, 21.534], [2.695, 0.594, 16.295], [9.529, 5.153, 22.014], [4.279, 2.568, 23.118], [0.78, 7.816, 23.116], [9.65, 4.115, 18.117], [7.778, 7.817, 23.115], [7.741, 0.124, 17.827], [0.785, 6.724, 19.409], [0.307, 0.653, 17.571], [7.778, 1.317, 21.533], [0.779, 2.566, 23.116], [0.559, 1.47, 19.434], [2.53, 8.965, 23.547], [6.072, 7.914, 15.364], [0.78, 4.038, 21.728], [0.775, 1.316, 21.532], [2.529, 3.716, 23.545], [9.528, 6.521, 23.486], [7.776, 6.567, 21.531], [0.536, 5.562, 17.702], [2.568, 9.565, 17.817], [6.027, 6.523, 23.486], [9.529, 3.712, 23.539], [1.054, 3.154, 18.574], [2.531, 10.403, 22.019], [9.542, 9.43, 17.698], [6.029, 1.274, 23.488], [6.029, 5.153, 22.015], [7.493, 2.68, 13.837], [7.829, 5.078, 17.904], [7.748, 6.56, 19.382], [4.533, 1.49, 19.405], [7.778, 9.29, 21.728], [6.029, 10.403, 22.018], [9.53, 8.961, 23.539], [6.03, 3.715, 23.542], [7.731, 1.238, 19.466], [4.277, 6.564, 21.529], [6.005, 0.162, 19.981], [6.764, 8.018, 18.5], [0.925, 8.831, 16.723], [6.156, 5.349, 19.86], [4.279, 4.038, 21.728], [4.278, 7.815, 23.116], [4.977, 1.289, 12.273], [2.363, 5.403, 19.588], [7.779, 2.568, 23.116], [6.215, 9.264, 17.129], [4.524, 1.479, 15.911], [4.279, 9.288, 21.729], [4.84, 0.422, 17.721], [2.378, 4.482, 17.744], [5.88, 4.31, 18.113], [9.53, 10.403, 22.016], [0.783, 9.289, 21.729], [2.529, 5.153, 22.015], [7.778, 4.039, 21.727], [6.263, 2.612, 19.308], [5.076, 5.731, 17.153], [9.269, 2.597, 19.453], [9.546, 5.411, 19.896], [3.486, 8.023, 14.746], [9.529, 1.271, 23.488], [0.778, 6.564, 21.531], [8.25, 8.968, 16.216], [5.033, 8.914, 14.015], [9.508, 7.7, 14.199], [4.156, 6.954, 16.168], [0.048, 1.647, 12.288], [1.046, 6.332, 14.016], [5.411, 10.436, 15.149], [7.805, 8.202, 14.604], [1.802, 8.39, 19.192], [7.902, 4.237, 13.0], [2.182, 4.455, 14.262], [3.655, 2.413, 14.273], [6.059, 2.835, 16.437], [4.161, 8.476, 17.32], [1.054, 1.438, 15.986], [9.495, 7.805, 18.848], [7.687, 2.85, 15.562], [9.098, 2.926, 16.615], [2.814, 5.6, 16.08], [1.328, 8.441, 14.618], [1.528, 3.207, 15.956]]}, "structure_after_r2SCAN": {"cell_angstrom": [10.5, 10.5, 29.0], "elements": "O O O O Si O O Si O O O Si O O Si O O Si O O O O O O O O O O Si O Si O Si O O Si O Si O O O O Si O Si O O Si O O Si Si Si O O Si O O O O O Si Si O Si Si O Si Si Si O O O O O O O O O O Hf Hf Hf Hf Hf O Hf O O Hf Hf O O O O O O O O Hf O O O Hf Hf O Hf O O Hf Hf O Hf O O Hf O O O O O O Hf O O Hf Hf Hf O O Hf Hf Hf O Hf O O O O O O O O O Ga O Ga O O O Ga O Ga Y O O O Ga O Ga O O Y O", "tags": "01000010101100001000110010110110011101110110101010101000111111100011011021212121222121112212122222112212122111122221211112211211211122221111122111111111111111111111", "positions_angstrom": [[1.927, 1.31, 7.849], [6.824, 8.758, 12.949], [3.949, 4.829, 6.078], [0.362, 1.265, 5.728], [1.901, 1.433, 6.216], [4.692, 8.739, 5.593], [9.019, 4.93, 14.067], [2.369, 4.428, 6.207], [8.948, 9.992, 12.694], [0.579, 6.617, 7.651], [0.888, 9.481, 12.28], [5.193, 5.168, 11.924], [9.398, 4.539, 7.428], [5.057, 4.369, 8.278], [8.849, 8.543, 6.273], [2.846, 0.21, 5.701], [1.119, 10.461, 9.872], [0.757, 1.27, 8.965], [10.086, 7.746, 5.552], [2.122, 8.178, 6.072], [0.323, 0.225, 14.45], [9.724, 6.339, 11.9], [7.41, 8.107, 5.64], [7.438, 3.297, 8.654], [5.531, 2.448, 10.092], [5.612, 6.641, 6.887], [4.843, 7.974, 9.802], [2.383, 8.114, 10.666], [5.364, 5.053, 6.847], [8.532, 4.112, 11.207], [3.825, 2.37, 12.595], [6.166, 9.104, 7.712], [8.04, 3.655, 7.177], [4.108, 3.961, 12.297], [0.125, 5.057, 9.756], [8.892, 7.926, 9.447], [9.86, 1.13, 8.161], [10.375, 0.169, 12.891], [2.471, 1.93, 11.85], [0.949, 3.966, 12.355], [2.357, 2.89, 5.654], [7.912, 8.787, 10.424], [9.316, 5.39, 10.656], [6.804, 4.389, 6.366], [1.006, 2.608, 11.554], [1.598, 4.3, 7.663], [4.243, 9.054, 12.226], [5.981, 8.136, 6.404], [7.078, 0.498, 11.275], [1.528, 5.65, 5.453], [5.646, 1.028, 10.804], [9.491, 1.085, 6.573], [6.066, 3.774, 9.391], [8.904, 10.156, 6.122], [3.611, 9.394, 7.899], [0.962, 7.053, 6.134], [6.319, 5.262, 13.06], [10.374, 8.235, 10.022], [8.464, 6.378, 9.662], [0.772, 2.536, 9.95], [5.971, 4.907, 10.537], [7.667, 9.602, 11.801], [3.93, 7.909, 11.152], [8.875, 8.168, 7.847], [4.966, 9.235, 8.79], [0.256, 5.11, 8.166], [4.197, 6.447, 11.823], [9.879, 6.147, 13.491], [3.306, 9.262, 6.3], [1.085, 9.06, 10.657], [5.028, 0.03, 9.723], [8.444, 2.309, 6.353], [2.436, 6.336, 23.222], [2.45, 0.413, 19.251], [2.432, 1.087, 23.225], [3.902, 2.926, 17.803], [5.934, 8.776, 23.281], [9.437, -0.137, 19.553], [4.181, 1.126, 21.271], [2.578, 0.496, 16.107], [9.435, 4.965, 21.751], [4.184, 2.38, 22.855], [0.685, 7.628, 22.852], [9.607, 3.959, 17.838], [7.683, 7.629, 22.852], [7.635, 0.036, 17.574], [0.706, 6.562, 19.163], [0.202, 0.514, 17.368], [7.683, 1.129, 21.27], [0.684, 2.378, 22.853], [0.456, 1.33, 19.195], [2.435, 8.777, 23.284], [5.925, 7.796, 15.225], [0.686, 3.85, 21.464], [0.68, 1.128, 21.269], [2.435, 3.528, 23.282], [9.433, 6.333, 23.223], [7.682, 6.378, 21.268], [0.485, 5.413, 17.456], [2.485, 9.438, 17.617], [5.932, 6.335, 23.223], [9.434, 3.524, 23.276], [1.001, 3.007, 18.374], [2.437, 10.215, 21.756], [9.449, 9.282, 17.499], [5.934, 1.086, 23.225], [5.934, 4.965, 21.752], [7.458, 2.524, 13.62], [7.778, 4.899, 17.622], [7.679, 6.377, 19.129], [4.437, 1.34, 19.185], [7.684, 9.102, 21.465], [5.934, 10.215, 21.755], [9.435, 8.773, 23.276], [5.935, 3.527, 23.279], [7.625, 1.113, 19.219], [4.182, 6.376, 21.266], [5.911, 0.0, 19.719], [6.709, 7.878, 18.321], [0.814, 8.708, 16.544], [6.095, 5.168, 19.593], [4.184, 3.85, 21.465], [4.184, 7.627, 22.853], [4.899, 1.262, 12.218], [2.291, 5.226, 19.365], [7.685, 2.38, 22.853], [6.116, 9.138, 16.981], [4.422, 1.41, 15.809], [4.184, 9.1, 21.466], [4.711, 0.255, 17.54], [2.327, 4.333, 17.514], [5.842, 4.138, 17.837], [9.436, 10.215, 21.753], [0.688, 9.101, 21.466], [2.435, 4.964, 21.752], [7.684, 3.851, 21.464], [6.137, 2.473, 19.109], [5.009, 5.575, 16.939], [9.171, 2.451, 19.164], [9.471, 5.227, 19.631], [3.371, 7.948, 14.602], [9.435, 1.083, 23.225], [0.683, 6.376, 21.268], [8.118, 8.807, 16.064], [4.907, 8.874, 13.905], [9.383, 7.573, 14.123], [4.104, 6.849, 15.986], [-0.089, 1.566, 12.162], [0.944, 6.253, 13.91], [5.299, 10.367, 15.014], [7.665, 8.035, 14.469], [1.726, 8.227, 18.967], [7.818, 4.141, 12.884], [2.13, 4.414, 14.113], [3.63, 2.419, 14.211], [6.103, 2.656, 16.253], [4.078, 8.33, 17.171], [0.935, 1.376, 15.831], [9.424, 7.632, 18.62], [7.701, 2.624, 15.344], [9.17, 2.713, 16.325], [2.746, 5.524, 15.908], [1.232, 8.362, 14.452], [1.479, 3.131, 15.79]]}, "run_times": ["melt and quench of 2 cells with the learned potential PET-MAD, 64 runs (164 atoms): 2,656 to 9,174 s each on 4 vCPUs (AMD EPYC, Intel Xeon).", "r²SCAN relaxation, 128 runs (164 atoms): 116 to 869 s each on 16 vCPUs (AMD EPYC, Intel Xeon).", "HSE06 single point, 4 runs (164 atoms): 796 to 1,583 s each on 16 vCPUs (Intel Xeon)."]}